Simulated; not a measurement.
{"material": "amorphous Hf₇₀Si₃₀ oxynitride with 50% N", "nominal_atomic_percent": {"Hf": 26.92, "N": 30.77, "O": 30.77, "Si": 11.54}, "how_its_cells_were_made": "The learned potential PET-MAD-S 1.6 cooled 6 melts of about 104 atoms (starting temperature 4300 to 4500 K) at 94 to 99 K/ps, with its pressure corrected to DFT's, to 45% of their starting temperature, and then to 300 K in a few ps. VASP, in r²SCAN+rVV10 without spin, then relaxed each glass's atoms and volume at 0 K. Springs kept the hot anions from pairing. So fast a quench leaves more disorder than a real glass has, and the composition may really crystallise or unmix.", "cells": 6, "density": {"method": "The volume that VASP's r²SCAN+rVV10 gave after the learned potential's quench.", "known_error": "It was 4% from the measured density (root mean square) in 45 oxide glasses and dense films.", "g_per_cm3": 8.05}, "thermal_conductivity": {"method": "Calculated by the harmonic theory of Allen and Feldman, in r²SCAN+rVV10 without spin, by our plane-wave PAW DFT code. That relaxed each cell's atoms again at its volume, to 0.003 eV/Å, and found its force constants by perturbation theory, at 500 eV and Γ. They were interpolated to 4×4×4 wavevectors, with the long-ranged forces of the Born charges. A mode's diffusivity sums its couplings to the others by the heat flux, and we gave that sum's delta function a Gaussian's standard deviation of 1.2 to 1.3 meV, which is four spacings of the lower half of the modes. The modes have Bose–Einstein statistics, and the structure is frozen at every temperature. Anharmonicity, the long free paths of sound waves, any electrons' heat and a film's interfaces are left out.", "known_error": "It usually reads low, and it failed its check on films. For about 55 bulk oxide glasses at room temperature, it gave a median 0.8 of the measured value, and 0.65 to 1.1 for eight in ten. About a quarter of those were measured as diffusivities, which we multiplied by our own heat capacities. For 19 oxide and nitride films the median was 0.8 too, but that range was 0.5 to 1.6, and it predicted the changes between one laboratory's films no better than assuming none. In–Zn and In–Ga–Zn oxides read 0.45 to 0.75, and no oxide of Hf or Zr could be checked. Other temperatures are nearly unchecked, and the cold values can be much lower still, as Si₃N₄'s was at 100 K.", "numerical_tests": "In tests on three to fourteen oxide cells each, other k-points, a higher cutoff or HSE06 moved the value at 300 K by under 2%. Twice the atoms moved Al₂O₃'s by 2%, and SiO₂'s by −1 ± 8%. VASP's force constants, with our own sum, agreed within 3% in two cells.", "at_300_k_w_per_m_k": 0.708, "its_standard_error_over_the_cells": 0.008, "by_cell_at_300_k_w_per_m_k": {"1": 0.681, "2": 0.717, "3": 0.725, "4": 0.729, "5": 0.688, "6": 0.711}, "thermal_diffusivity_at_300_k_mm2_per_s": 0.306, "by_temperature_w_per_m_k": {"100 K": 0.341, "150 K": 0.468, "200 K": 0.57, "250 K": 0.649, "300 K": 0.708, "400 K": 0.787, "500 K": 0.833, "600 K": 0.862}}, "minimum_thermal_conductivity": {"method": "Cahill and Pohl's formula, for comparison, with the speeds of sound from Voigt's averages of VASP's r²SCAN+rVV10 elastic constants. For those a learned potential proposed how the ions follow a strain.", "known_error": "For about 75 oxides and nitrides, the value at 300 K was a median 1.0 times the measured one, and 0.7 to 1.6 for eight in ten. Such cells' Young's moduli average about a fifth under the measured ones, so the speeds are probably a tenth low.", "longitudinal_and_transverse_speeds_km_per_s": [5.09, 2.72], "at_300_k_w_per_m_k": 0.97, "at_high_temperature_w_per_m_k": 1.1}, "thermodynamics": {"method": "Our harmonic sums over the same r²SCAN+rVV10 modes of our DFT code, at constant volume.", "known_error": "They weren't checked against measurements. They leave out anharmonicity, expansion, the glass transition and the configurational entropy.", "heat_capacity_j_per_g_k": {"100 K": 0.117, "150 K": 0.174, "200 K": 0.221, "250 K": 0.258, "300 K": 0.288, "400 K": 0.328, "500 K": 0.353, "600 K": 0.368}, "vibrational_entropy_at_300_k_j_per_k_and_mole_of_atoms": 18.2, "zero_point_energy_mev_per_atom": 79.6}, "vibrations": {"method": "Our sums over the same harmonic r²SCAN+rVV10 modes and Allen–Feldman diffusivities of our DFT code, with the cells pooled. A participation ratio is 1 where all atoms share a mode's energy equally.", "known_error": "They weren't checked against measurements. In four cells of various glasses, VASP's wavenumbers agreed within about 5 cm⁻¹ (root mean square). So small a cell describes the lowest band poorly, and overstates a localised mode's participation ratio.", "columns": ["per cent of the modes", "their mean diffusivity in mm²/s", "per cent of the conductivity at 300 K", "their mean participation ratio at Γ", "per cent of the infrared intensity at Γ, by the Born charges of every cell"], "by_wavenumber_per_cm": {"0 to 100": [9.3, 0.511, 22.0, 0.2, 0.7], "100 to 200": [17.4, 0.317, 24.8, 0.24, 3.4], "200 to 300": [12.2, 0.242, 12.3, 0.32, 10.6], "300 to 400": [11.7, 0.274, 11.9, 0.32, 13.1], "400 to 500": [12.2, 0.284, 11.2, 0.31, 16.9], "500 to 600": [11.3, 0.275, 8.4, 0.28, 16.3], "600 to 700": [7.6, 0.293, 5.0, 0.25, 9.8], "700 to 800": [6.2, 0.227, 2.5, 0.19, 8.7], "800 to 900": [5.2, 0.164, 1.2, 0.13, 7.5], "900 to 1000": [4.1, 0.145, 0.6, 0.09, 7.5], "1000 to 1100": [2.2, 0.089, 0.2, 0.05, 4.5], "1100 to 1200": [0.5, 0.04, 0.0, 0.02, 0.8], "1200 to 1300": [0.1, 0.026, 0.0, 0.01, 0.2]}}, "dielectric_response": {"method": "Perturbation theory in r²SCAN+rVV10 by our DFT code, on a shifted 2×2×2 mesh, with the ions' part from the harmonic modes at Γ. One soft mode can dominate that part in a cell, so these are medians over every cell.", "known_error": "These weren't themselves checked against measurements. In 356 oxide cells both constants were a median 2% above those of a method in VASP, whose static constant erred by about 25% against measured oxides. That one was 1.6 to 1.8 times too high for five of nine films with much La or Zr, and only 0.4 to 0.6 of the four highest measured constants, those of Nb₂O₅, SrTa₂O₆, LaLuO₃ and a bismuth borate.", "electronic_dielectric_constant": 5.12, "static_dielectric_constant": 19.3, "mean_born_charges_e": {"Hf": 4.78, "N": -2.96, "O": -2.48, "Si": 3.4}}, "run_times": ["r²SCAN+rVV10 relaxation, perturbation theory with a field and Allen–Feldman sums in our DFT code, 6 runs (104 atoms): 793 to 1,017 s each on 16 vCPUs (AMD EPYC)."]}